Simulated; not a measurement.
{"formula": "Fr2KAuF6", "space_group": "Fm-3m", "property": "refractive index and optical absorption", "method": {"name": "r²SCAN by independent particles, moved to HSE06's gap, without excitons, local fields, phonons or spin–orbit coupling", "program": "dft", "known_error": "We have no test on magnets, and in our tests on 54 other crystals with direct gaps over 1.2 eV, it missed the refractive index measured below the gap by 3% on average."}, "notes": ["In a magnet one shift for all transitions is crude, and those within an ion's own shell, which colour many such crystals, are missing. Its magnetic order, with its orbitals, has less symmetry than the given structure, and so adds to any difference between polarisations. Domains, or warmth, would average that part out. If p, d or f levels of Au form a band edge, spin–orbit coupling mixes them, which can brighten a weak or forbidden transition, though not one that parity forbids.", "Spin–orbit coupling, which is left out, narrows the band gap by an estimated 0.10 eV, and may move the onsets by as much.", "The onsets share the error of HSE06's gap. We have no test on such magnets, and in our tests on 44 magnetic insulators of 3d metals HSE06 missed the measured gap by 0.7 eV on average.", "The remaining notes are on the crystal's structure and ground state.", "Nearly all the compounds of Fr from which the hull is built are copies of like elements' compounds, so a missing competing phase is likelier than usual.", "r²SCAN can choose the wrong magnetic order, or give one to a crystal that really has none."], "caution": "Some of these results are doubtful; see the notes after them.", "structure": {"cell": {"a": 9.354}, "sites": [["Fr", "8c", 0.25, 0.25, 0.25], ["K", "4a", 0, 0, 0], ["Au", "4b", 0.5, 0.5, 0.5], ["F", "24e", 0.273, 0, 0]], "relaxed_in": "r²SCAN", "starting_structure": "a guess, made by putting other elements into another crystal's structure, with its cell estimated from like compounds, by learned potentials and a fit to DFT's volumes"}, "values": {"refractive_index_at_long_wavelengths": 1.63, "electronic_permittivity": 2.66, "refractive_index_at_589_nm": 1.66, "abbe_number": 24, "onset_of_direct_absorption_at_1_per_μm_eV": 3.08, "onset_above_band_gap_eV": 0.0, "onset_of_direct_absorption_at_10_per_μm_eV": 3.12, "direct_absorption_at_589_nm_per_μm": 0, "efficiency_of_an_ideal_solar_cell_0.5_μm_thick_by_direct_absorption_percent": 1.1}, "ground_state": {"method": "r²SCAN", "program": "dft", "energy_above_hull_meV_per_atom": 17, "magnetic_order": "antiferromagnetic"}, "notes_on_the_results": {"notes": ["Every transition is moved up by 1.45 eV, which makes the least direct gap 3.08 eV, as in HSE06. That is also its band gap.", "The transition across r²SCAN's least direct gap is weak: its Kane energy 2|p|²/m is 0.01 eV, as a mean over polarisations. No transition at that point up to 3.0 eV higher has a mean Kane energy of 1 eV. But absorption is strong just above that gap, so the transition across the least direct gap doesn't describe the edge.", "Up to 10 eV, the mean ε₂, smoothed by 0.1 eV, has peaks of 1.9 at 5.5 eV, 7.5 at 6.4 eV and 1.5 at 9.8 eV.", "Sunlight (AM1.5G) offers 1.4 mA/cm² above the band gap of 3.08 eV, of which a film 500 nm thick on a mirror, with no reflection at its front, absorbs 0.4. With only the radiative loss of a perfect absorber with that gap, a film's efficiency would be 1.1%.", "The order of its spins splits polarisations that the given structure makes alike, so the spread of the onsets is unsure, and the birefringence may owe something to that order.", "The remaining notes are on the crystal's structure and ground state.", "Without a U, the gap in r²SCAN of a compound with moments on an open d shell can be several times too narrow."]}, "run_times": {"this_property": ["HSE06 single point with band energies (20 atoms, 16 k-points, bands at 1 k-point, spin-polarised): 41 s on 32 vCPUs (Intel Xeon).", "r²SCAN single point with independent-particle optics, 2 runs (20 atoms, 108 k-points, spin-polarised): 50 s (1 k-point for the optics, 33 empty bands) and 7.2 min (79 empty bands, k·p interpolation between the k-points) on 16 vCPUs (Intel Xeon).", "Together these used 2.5 vCPU-hours."]}}